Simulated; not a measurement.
{"formula": "Y3ZnTe", "space_group": "C2/m", "property": "relaxed structure and formation energy", "method": {"name": "r²SCAN+rVV10", "program": "dft", "known_error": "On compounds with a large volume per atom in our tests, it missed measured formation enthalpies by 0.06 eV per atom and volumes by 1.7% on average. Its competing phases and elements may have used any of our builds. Put on one zero, their energies agreed within 0.13 meV per atom in nine of ten, but about one magnetic run in fifty ended in another state."}, "notes": ["A learned potential took the relaxation's first steps, and DFT finished it. No distortion of lower symmetry was looked for, except any that an order of spins or orbitals brings, so the crystal may be unstable against one.", "The values with spin–orbit coupling rest on a further run, with no atom moved and the spins started along c. All the others leave it out.", "The hull is built from a list of measured and predicted phases of these elements, in the same method. Most of those were relaxed by a learned potential and then loosely by DFT, which in a few left the potential's cell as it was.", "In our tests the cohesive energies of 22 transition metals missed by 0.4 eV per atom on average, and a compound carries its elements' errors in proportion.", "The states at the Fermi level are averaged over about 0.1 eV.", "A label such as Y1 counts that element's sites, in the structure's order.", "The formation energy is relative to hcp Y (ferromagnetic in r²SCAN+rVV10, unlike the real metal; the moments lower that metal by about 40 meV per Y atom), hcp Zn and trigonal Te.", "Our list of phases has no other structure of this formula, so none was compared.", "r²SCAN+rVV10 can give a metal moments that are too large, or that the real one lacks, and can choose the wrong order."], "caution": "Some of these results are doubtful; see the notes after them.", "values": {"formation_energy_eV_per_atom": -0.758, "energy_above_hull_meV_per_atom": 51, "cohesive_energy_eV_per_atom": 4.2, "band_gap_eV": 0.0, "states_at_fermi_level_per_eV_per_atom": 0.54, "unenhanced_sommerfeld_coefficient_mJ_per_K2_per_mol_of_atoms": 1.27, "density_g_per_cm3": 5.66, "volume_Å3_per_atom": 26.97, "magnetic_order": "antiferromagnetic", "kind_of_order_is_decided_in_this_method": false, "net_moment_μB_per_formula_unit": 0.0, "formation_energy_with_spin_orbit_eV_per_atom": -0.755, "band_gap_with_spin_orbit_eV": 0.0, "states_at_fermi_level_with_spin_orbit_per_eV_per_atom": 0.54, "dimensions_of_bonding": 3, "is_polar": false, "nearest_neighbours_Å": {"Zn–Zn": 2.57, "Y–Zn": 2.98, "Y–Y": 3.04, "Y–Te": 3.08}, "neighbours": {"Y1": "6 Y (2 at 3.04 to 3.18 and 4 at 3.80 to 3.82 Å) and 4 Te (2 at 3.17 and 2 at 3.18 Å)", "Y2": "4 Zn (2 at 3.00, 1 at 3.16 and 1 at 3.28 Å), 2 Te at 3.08 Å and 2 Y at 3.50 Å", "Y3": "3 Zn (2 at 2.98 and 1 at 3.35 Å), 2 Te at 3.23 and 3.28 Å and 10 Y at 3.80 to 3.97 Å", "Zn": "2 Zn at 2.57 Å (101° apart) and 7 Y at 2.98 to 3.35 Å", "Te": "8 Y at 3.08 to 3.28 Å"}, "lowest_mixture_of_other_formulas": [{"formula": "Y2Zn", "space_group": "Pnma", "share_of_atoms": 0.343, "formation_energy_eV_per_atom": -0.272, "structure_is_from": "OQMD"}, {"formula": "Y6ZnTe5", "space_group": "C2/m", "share_of_atoms": 0.343, "formation_energy_eV_per_atom": -1.411, "structure_is_from": "Alexandria"}, {"formula": "Y7Zn2Te2", "space_group": "Imm2", "share_of_atoms": 0.314, "formation_energy_eV_per_atom": -0.739, "structure_is_from": "Alexandria"}], "energy_above_that_mixture_meV_per_atom": 51}, "structure": {"cell": {"a": 22.128, "b": 3.968, "c": 6.215, "beta": 98.74}, "sites": [["Y", "4i", -0.0008, 0, 0.2553], ["Y", "4i", 0.1948, 0, 0.0968], ["Y", "4i", 0.3686, 0, 0.4307], ["Zn", "4i", 0.2329, 0, 0.6075], ["Te", "4i", 0.413, 0, 0.9509]], "relaxed_in": "r²SCAN+rVV10", "before_relaxation": {"source": "a calculated one from the Alexandria database", "space_group": "C2/m", "cell": {"a": 22.194, "b": 4.017, "c": 6.21, "beta": 98.22}, "sites": [["Y", "4i", 0.0008, 0, 0.2557], ["Y", "4i", 0.1943, 0, 0.0965], ["Y", "4i", 0.3696, 0, 0.4369], ["Zn", "4i", 0.2323, 0, 0.6147], ["Te", "4i", 0.4131, 0, 0.9585]]}}, "notes_on_the_results": {"notes": ["Through its 4 Te, Y1 shares a face with 1 Y, edges with 6 Y, and corners with 12 Y (Y–Te–Y 72 to 151°). Through its 2 Te, Y2 shares edges with 2 Y, and corners with 10 Y (Y–Te–Y 76 to 151°). Through its 2 Te, Y3 shares corners with 14 Y (Y–Te–Y 72 to 145°). That count leaves out Zn.", "The magnetic order is undecided, since the lowest states are too close to rank with confidence."]}, "run_times": {"relaxation_and_ground_state": ["The learned potential PET-MAD, first guess at the structure, which DFT may not use (10 atoms): 18 s on 4 vCPUs (AMD EPYC).", "r²SCAN+rVV10 single point (10 atoms, 36 k-points, spin-polarised): 28 s on 4 vCPUs (AMD EPYC).", "r²SCAN+rVV10 single point, 34 runs: from 7 s (10 atoms, 144 k-points, light settings) to 2.1 min (20 atoms, 80 k-points, spin-polarised, light settings) on 16 vCPUs (AMD EPYC), summing to 30 min.", "r²SCAN+rVV10 relaxation, 7 runs (spin-polarised): from 51 s (10 atoms, 160 k-points, 6 steps) to 2.8 min (20 atoms, 196 k-points, 5 steps) on 16 vCPUs (AMD EPYC), summing to 11 min.", "r²SCAN+rVV10 single point with band energies (20 atoms, 196 k-points, bands at 138 k-points, spin-polarised): 2.1 min on 16 vCPUs (AMD EPYC).", "r²SCAN+rVV10 single point with density of states (20 atoms, 60 k-points, 480-point k-mesh for the density of states, spin-polarised): 66 s on 16 vCPUs (AMD EPYC).", "r²SCAN+rVV10+SOC single point with density of states (20 atoms, 60 k-points, 480-point k-mesh for the density of states): 3.8 min on 16 vCPUs (AMD EPYC).", "Together these used 13 vCPU-hours."]}}